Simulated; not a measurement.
{"formula": "Ca5FePb3", "space_group": "P6_3/mcm", "property": "band gap", "method": {"name": "HSE06, without phonons or spin–orbit coupling", "program": "dft", "known_error": "In our tests HSE06 closed several narrow gaps, of up to 0.3 eV, and an optical one of 0.75 eV. A zero can also be false where the real crystal has a lower symmetry."}, "notes": ["The remaining notes are on the crystal's structure and ground state.", "r²SCAN puts the magnetic metals Cr, Fe and Co too low in energy beside many of their compounds, so one that has been made can seem unstable, most of all where that element is among its competing phases.", "r²SCAN can give a metal moments that are too large, or that the real one lacks, and can choose the wrong order."], "caution": "The crystal's structure or ground state is in some doubt; see the notes after the results.", "values": {"band_gap_eV": 0.0}, "structure": {"cell": {"a": 9.454, "c": 6.814}, "sites": [["Ca", "4d", "1/3", "2/3", 0], ["Ca", "6g", 0.2782, 0, 0.25], ["Fe", "2b", 0, 0, 0], ["Pb", "6g", 0.625, 0, 0.25]], "relaxed_in": "r²SCAN", "starting_structure": "a calculated one from the Materials Project"}, "ground_state": {"method": "r²SCAN", "program": "dft", "energy_above_hull_meV_per_atom": 245, "band_gap_eV": 0.0, "band_gap_with_spin_orbit_eV": 0.0, "magnetic_order": "antiferromagnetic"}, "notes_on_the_results": {"notes": ["The remaining notes are on the crystal's structure and ground state.", "In its magnetic order, a distortion shifts atoms by up to 0.01 Å, which is averaged out in the structure that is given."]}, "run_times": {"this_property": ["HSE06 single point with band energies (36 atoms, 6 k-points, bands at 13 k-points, spin-polarised): 4.2 min on 32 vCPUs (AMD EPYC).", "HSE06 single point (36 atoms, 6 k-points, spin-polarised): 53 s on 32 vCPUs (AMD EPYC).", "Together these used 2.7 vCPU-hours."]}}